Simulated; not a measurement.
{"formula": "InAlP2", "space_group": "P-4m2", "property": "infrared spectrum", "method": {"name": "r²SCAN, from the harmonic vibrations at Γ and the Born charges", "program": "dft", "known_error": "In our tests of r²SCAN on 200 measured infrared and Raman lines of 41 crystals, half of the frequencies were within 1.6% and nine in ten within 7%, soft ones worst, but no intensity was compared with a measurement."}, "notes": ["By symmetry, the optical modes are A1, seen in Raman spectra alone; and 2B2 + 3E, seen in both Raman and infrared spectra.", "Only a few kinds of bond are examined in naming a mode's motion, so it may also stretch others.", "The lines are at their harmonic, transverse frequencies. Stability away from Γ wasn't calculated. Intensities are areas, averaged over directions and for a mole of the formula as it's written. A relative one has the largest as 100, and is null where symmetry forbids the line. Brackets give the direction of the field that is absorbed. Only the main shares of the kinetic energy are given.", "The remaining notes are on the crystal's structure and ground state.", "The gap in r²SCAN is typically 20 to 30% too narrow, by our tests."], "caution": "The crystal's structure or ground state is in some doubt; see the notes after the results.", "values": {"infrared_active_lines": 5, "strongest_line_cm-1": 413, "its_intensity_km_per_mol": 841, "total_intensity_km_per_mol": 1806, "highest_polar_longitudinal_frequency_cm-1": 450, "lines": [{"frequency_cm-1": 107, "symmetry": "E (⊥ c)", "relative_intensity": 1, "raman_active": true, "kinetic_energy": "P 36%, Al 35%, In 29%"}, {"frequency_cm-1": 255, "symmetry": "B2 (∥ c)", "relative_intensity": 13, "raman_active": true, "kinetic_energy": "In 44%, P 36%, Al 21%", "motion": "stretches In–P"}, {"frequency_cm-1": 317, "symmetry": "E (⊥ c)", "relative_intensity": 43, "raman_active": true, "kinetic_energy": "P 85%", "motion": "stretches In–P"}, {"frequency_cm-1": 340, "symmetry": "A1", "relative_intensity": null, "raman_active": true, "kinetic_energy": "P 100%", "motion": "stretches In–P"}, {"frequency_cm-1": 406, "symmetry": "B2 (∥ c)", "relative_intensity": 57, "raman_active": true, "kinetic_energy": "Al 66%, P 34%", "motion": "stretches Al–P"}, {"frequency_cm-1": 413, "symmetry": "E (⊥ c)", "relative_intensity": 100, "raman_active": true, "kinetic_energy": "Al 51%, P 48%", "motion": "stretches Al–P"}]}, "structure": {"cell": {"a": 4.017, "c": 5.693}, "sites": [["In", "1a", 0, 0, 0], ["Al", "1c", 0.5, 0.5, 0.5], ["P", "2g", 0, 0.5, 0.2725]], "relaxed_in": "r²SCAN", "starting_structure": "a calculated one, made by putting other elements into a structure from the Materials Project or the Crystallography Open Database and relaxing it with the learned potential PET-OMat"}, "ground_state": {"method": "r²SCAN", "program": "dft", "energy_above_hull_meV_per_atom": 14, "magnetic_order": "none"}, "notes_on_the_results": {"notes": ["The Born charges, as means over directions and each element's atoms, are 2.48 for In, 2.30 for Al and −2.39 for P.", "The remaining notes are on the crystal's structure and ground state.", "Another structure of this formula, one from Alexandria in space group I-42d, lies 14 meV per atom below the crystal."]}, "run_times": {"this_property": ["r²SCAN DFPT Γ-point phonons, permittivity and Born charges with their ground state (4 atoms, 150 k-points, 700-point k-mesh for the density and further k-points of its own for the field's response): 51 s on 4 vCPUs (Intel Xeon)."]}}